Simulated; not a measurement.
{"formula": "Ba6Bi2IBr3", "space_group": "C2/m", "property": "relaxed structure and formation energy", "method": {"name": "r²SCAN+rVV10", "program": "dft"}, "notes": ["A learned potential took the relaxation's first steps, and DFT finished it. No distortion of lower symmetry was looked for, except any that an order of spins or orbitals brings, so the crystal may be unstable against one.", "The values with spin–orbit coupling rest on a further run, with no atom moved. All the others leave it out.", "The hull is built from a list of measured and predicted phases of these elements, in the same method. Most of those were relaxed by a learned potential and then loosely by DFT, which in a few left the potential's cell as it was.", "Without spin–orbit coupling, which lowers free atoms of Tl, Pb, Bi and Po, the cohesive energy is too high.", "The states at the Fermi level are averaged over about 0.1 eV.", "A label such as Ba1 counts that element's sites, in the structure's order.", "Our list of phases has no other structure of this formula, so none was compared."], "values": {"formation_energy_eV_per_atom": -1.716, "energy_above_hull_meV_per_atom": 46, "cohesive_energy_eV_per_atom": 3.75, "band_gap_eV": 0.0, "states_at_fermi_level_per_eV_per_atom": 0.4, "unenhanced_sommerfeld_coefficient_mJ_per_K2_per_mol_of_atoms": 0.95, "density_g_per_cm3": 5.5, "volume_Å3_per_atom": 40.5, "magnetic_order": "none", "formation_energy_with_spin_orbit_eV_per_atom": -1.708, "band_gap_with_spin_orbit_eV": 0.0, "states_at_fermi_level_with_spin_orbit_per_eV_per_atom": 0.4, "dimensions_of_bonding": 3, "is_polar": false, "nearest_neighbours_Å": {"Ba–Bi": 3.37, "Ba–Br": 3.37, "Ba–I": 3.5}, "neighbours": {"Ba1": "3 Bi (2 at 3.45 and 1 at 3.48 Å) and 3 Br (1 at 3.46 and 2 at 3.47 Å)", "Ba2": "3 Br (1 at 3.38 and 2 at 3.44 Å), 2 Bi at 3.40 Å and 1 I at 3.50 Å [BaBr₃I, with angles of 87, 93, 94 and 180°]", "Ba3": "3 Br (2 at 3.37 and 1 at 3.41 Å), 1 Bi at 3.37 Å and 2 I at 3.51 Å", "Bi": "6 Ba at 3.37 to 3.48 Å [octahedron, angles 85 to 94°]", "I": "6 Ba (2 at 3.50 and 4 at 3.51 Å) [IBa₆ octahedron]", "Br1": "6 Ba (4 at 3.37 and 2 at 3.46 Å) [BrBa₆ octahedron, angles 85 to 95°]", "Br2": "6 Ba at 3.38 to 3.47 Å [BrBa₆ octahedron, angles 86 to 95°]"}, "lowest_mixture_of_other_formulas": [{"formula": "Ba5Bi3Br", "space_group": "P6_3/mcm", "share_of_atoms": 0.5, "formation_energy_eV_per_atom": -1.485, "structure_is_from": "our own calculations"}, {"formula": "BaIBr", "space_group": "Pnma", "share_of_atoms": 0.25, "formation_energy_eV_per_atom": -2.372, "structure_is_from": "the Materials Project"}, {"formula": "BaBr2", "space_group": "Pnma", "share_of_atoms": 0.167, "formation_energy_eV_per_atom": -2.556, "structure_is_from": "the Materials Project"}, {"formula": "Ba", "share_of_atoms": 0.083}], "energy_above_that_mixture_meV_per_atom": 46}, "structure": {"cell": {"a": 20.913, "b": 4.977, "c": 9.495, "beta": 100.38}, "sites": [["Ba", "4i", 0.1682, 0, 0.5781], ["Ba", "4i", 0.1702, 0, 0.0843], ["Ba", "4i", 0.5007, 0, 0.7396], ["Bi", "4i", 0.3367, 0, 0.6751], ["I", "2a", 0, 0, 0], ["Br", "2c", 0, 0, 0.5], ["Br", "4i", 0.3343, 0, 0.1676]], "relaxed_in": "r²SCAN+rVV10", "before_relaxation": {"source": "a calculated one from the Alexandria database", "space_group": "C2/m", "cell": {"a": 21.394, "b": 5.046, "c": 9.743, "beta": 101.45}, "sites": [["Ba", "4i", 0.1693, 0, 0.5761], ["Ba", "4i", 0.1698, 0, 0.0896], ["Ba", "4i", 0.4993, 0, 0.7393], ["Bi", "4i", 0.3367, 0, 0.6738], ["I", "2a", 0, 0, 0], ["Br", "2c", 0, 0, 0.5], ["Br", "4i", 0.3337, 0, 0.1652]]}}, "notes_on_the_results": {"notes": ["Through its 3 Br, Ba1 shares edges with 3 Ba, and corners with 9 Ba (Ba–Br–Ba 91 to 180°). Through its 1 I and 3 Br, Ba2 shares edges with 5 Ba, and corners with 10 Ba (Ba–I/Br–Ba 88 to 180°). Through its 2 I and 3 Br, Ba3 shares edges with 8 Ba, and corners with 9 Ba (Ba–I/Br–Ba 88 to 180°). That count leaves out Bi.", "The formation energy is relative to bcc Ba, rhombohedral Bi, solid I₂ and solid Br₂.", "No moments survive from a start with parallel spins."], "on_the_method": {"known_error": "On compounds with a large volume per atom in our tests, it missed measured formation enthalpies by 0.06 eV per atom and volumes by 1.7% on average. Its competing phases and elements may have used any of our builds. Put on one zero, their energies agreed within 0.13 meV per atom in nine of ten, but about one magnetic run in fifty ended in another state."}}, "run_times": {"relaxation_and_ground_state": ["The learned potential PET-MAD, first guess at the structure, which DFT may not use (12 atoms): 19 s on 4 vCPUs (AMD EPYC).", "r²SCAN+rVV10 single point (12 atoms, 25 k-points, spin-polarised): 20 s on 4 vCPUs (AMD EPYC).", "r²SCAN+rVV10 single point, 2 runs (12 atoms, 80 k-points, light settings): 25 s (spin-polarised) and 26 s on 16 vCPUs (Intel Xeon).", "r²SCAN+rVV10 relaxation, 2 runs (12 atoms): 28 s (96 k-points, 6 steps) and 35 s (200 k-points, 4 steps) on 16 vCPUs (Intel Xeon).", "r²SCAN+rVV10 single point with band energies (12 atoms, 120 k-points, bands at 156 k-points): 84 s on 16 vCPUs (Intel Xeon).", "r²SCAN+rVV10 single point with density of states (12 atoms, 36 k-points, 288-point k-mesh for the density of states): 51 s on 16 vCPUs (Intel Xeon).", "r²SCAN+rVV10+SOC single point with density of states (12 atoms, 36 k-points, 288-point k-mesh for the density of states): 76 s on 16 vCPUs (Intel Xeon).", "Together these used 89 vCPU-minutes."]}}